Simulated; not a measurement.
{"formula": "LiNb2O5", "space_group": "Cmcm", "property": "phonon spectrum", "method": {"name": "harmonic phonons by finite displacements in r²SCAN", "program": "The DFT code for the forces and phonopy 4.13 for the interpolation, with our own scripts for the force constants and sums", "known_error": "In our tests on crystals that r²SCAN makes metals without moments, the entropy at 298 K was typically 2% from the measured one and at worst 13% too low (13 crystals), the highest optical frequency at Γ, without any longitudinal shift, typically 4% and at worst 14% (14), and the zone's boundary wasn't tested."}, "notes": ["The force constants are from frozen waves at 14 distinct wavevectors, on a superlattice that is at least 15 Å across.", "The electrons are smeared by 0.15 eV, which weakens any anomaly that comes from the Fermi surface.", "The sums over the modes are given whether or not the crystal survives to each temperature, and leave out anharmonicity, thermal expansion and the electrons' part.", "The k-points can move a metal's low modes far: in our tests a denser mesh raised one by half in one metal, and made a large imaginary one real in another.", "An instability that the Fermi surface causes between the calculated wavevectors could be missed, as could a weak one to a uniform strain.", "The Debye temperature is that of a Debye spectrum with the same mean frequency, and can lie far from the usual one, which rests on the sound waves.", "The dispersion's lines are in the reciprocal axes of the conventional cell, and run from Γ up to the wave that doubles the primitive cell. A point with * is interpolated, which is least sure for the lowest branches, and can make a real mode imaginary.", "Wavevectors q are in the reciprocal axes of the conventional cell. After ≡ comes the shortest equivalent one."], "caution": "Some of these results are doubtful; see the notes after them.", "structure": {"cell": {"a": 3.88, "b": 9.902, "c": 10.427}, "sites": [["Li", "4c", 0, 0.1774, 0.25], ["Nb", "8f", 0, 0.1374, 0.5741], ["O", "4c", 0, 0.7908, 0.25], ["O", "8f", 0, 0.0435, 0.1136], ["O", "8f", 0, 0.3149, 0.0533]], "relaxed_in": "r²SCAN", "starting_structure": "a calculated one from the Alexandria database"}, "values": {"has_imaginary_modes": false, "highest_frequency_cm-1": 789, "optical_frequencies_at_gamma_cm-1": [65, 70, 153, 154, 162, 169, 170, 180, 182, 189, 214, 229, 248, 251, 255, 260, 283, 284, 296, 300, 326, 350, 352, 355, 356, 376, 415, 423, 430, 441, 451, 464, 470, 484, 517, 528, 537, 574, 579, 643, 645, 720, 744, 758, 769], "frequencies_at_zone_boundary_cm-1": {"q = (0, 0, 1/2)": [45, 45, 47, 47, 98, 98, 162, 162, 168, 168, 186, 186, 202, 202, 237, 237, 256, 256, 281, 281, 282, 282, 312, 312, 349, 349, 354, 354, 396, 396, 431, 431, 459, 459, 468, 468, 484, 484, 533, 533, 579, 579, 644, 644, 732, 732, 763, 763], "q = (1, 0, 0) ≡ (0, 1, 0)": [71, 82, 101, 108, 140, 142, 147, 154, 159, 162, 182, 182, 213, 218, 221, 228, 250, 256, 259, 264, 274, 280, 336, 346, 357, 357, 359, 362, 396, 411, 416, 421, 449, 453, 468, 471, 476, 490, 528, 535, 569, 575, 644, 647, 743, 748, 780, 789], "q = (1, 0, 1/2) ≡ (0, 1, 1/2)": [87, 87, 94, 94, 144, 144, 153, 153, 164, 164, 189, 189, 204, 204, 220, 220, 253, 253, 267, 267, 273, 273, 338, 338, 358, 358, 379, 379, 398, 398, 413, 413, 450, 450, 468, 468, 484, 484, 531, 531, 572, 572, 646, 646, 751, 751, 777, 777], "q = (1/2, 1/2, 0)": [88, 109, 119, 120, 136, 146, 169, 172, 177, 182, 194, 196, 201, 219, 223, 233, 272, 277, 290, 295, 304, 323, 329, 336, 338, 347, 361, 365, 393, 397, 419, 429, 436, 443, 456, 456, 467, 473, 589, 592, 606, 617, 638, 653, 748, 758, 762, 764], "q = (1/2, 1/2, 1/2)": [96, 96, 117, 117, 150, 150, 163, 163, 193, 193, 202, 202, 205, 205, 215, 215, 276, 276, 297, 297, 309, 309, 334, 334, 350, 350, 361, 361, 398, 398, 418, 418, 440, 440, 459, 459, 466, 466, 596, 596, 605, 605, 646, 646, 753, 753, 763, 763]}, "dispersion_cm-1": {"(ζ, 0, 0)": {"ζ = 0": [0, 0, 0, 65, 70, 153, 154, 162, 169, 170, 180, 182, 189, 214, 229, 248, 251, 255, 260, 283, 284, 296, 300, 326, 351, 352, 355, 356, 376, 415, 423, 430, 441, 451, 464, 470, 484, 517, 528, 537, 574, 579, 643, 645, 720, 744, 758, 769], "ζ = 1/2": [105, 116, 122, 122, 125, 140, 159, 173, 177, 184, 188, 201, 205, 215, 224, 237, 274, 290, 297, 297, 302, 318, 322, 335, 336, 339, 364, 385, 385, 393, 418, 420, 438, 442, 456, 462, 463, 476, 587, 592, 608, 617, 637, 654, 748, 757, 762, 764], "ζ = 1": [71, 82, 101, 108, 140, 142, 147, 154, 159, 162, 182, 182, 213, 218, 221, 228, 250, 256, 259, 264, 274, 280, 336, 346, 357, 357, 359, 362, 396, 411, 416, 421, 449, 453, 468, 471, 476, 490, 528, 535, 569, 575, 644, 647, 743, 748, 780, 789]}, "(0, ζ, 0)": {"ζ = 0": [0, 0, 0, 65, 70, 153, 154, 162, 169, 170, 180, 182, 189, 214, 229, 248, 251, 255, 260, 283, 284, 296, 300, 326, 351, 352, 355, 356, 376, 415, 423, 430, 441, 451, 464, 470, 484, 517, 528, 537, 574, 579, 643, 645, 720, 744, 758, 769], "ζ = 1/2": [47, 49, 84, 95, 100, 150, 155, 156, 160, 161, 181, 182, 211, 213, 220, 234, 253, 255, 266, 278, 278, 287, 327, 335, 350, 354, 358, 373, 375, 400, 423, 433, 445, 455, 461, 467, 486, 501, 528, 536, 571, 577, 644, 646, 730, 747, 770, 778], "ζ = 1": [71, 82, 101, 108, 140, 142, 147, 154, 159, 162, 182, 182, 213, 218, 221, 228, 250, 256, 259, 264, 274, 280, 336, 346, 357, 357, 359, 362, 396, 411, 416, 421, 449, 453, 468, 471, 476, 490, 528, 535, 569, 575, 644, 647, 743, 748, 780, 789]}, "(0, 0, ζ)": {"ζ = 0": [0, 0, 0, 65, 70, 153, 154, 162, 169, 170, 180, 182, 189, 214, 229, 248, 251, 255, 260, 283, 284, 296, 300, 326, 351, 352, 355, 356, 376, 415, 423, 430, 441, 451, 464, 470, 484, 517, 528, 537, 574, 579, 643, 645, 720, 744, 758, 769], "ζ = 1/4*": [24, 25, 52, 60, 63, 134, 156, 164, 167, 173, 179, 189, 192, 211, 232, 243, 253, 259, 265, 282, 282, 295, 301, 322, 350, 351, 352, 355, 383, 409, 426, 432, 448, 455, 465, 469, 481, 506, 530, 536, 576, 580, 644, 645, 724, 741, 759, 767], "ζ = 1/2": [45, 45, 47, 47, 98, 98, 162, 162, 168, 168, 186, 186, 202, 202, 237, 237, 256, 256, 281, 281, 282, 282, 312, 312, 349, 349, 354, 354, 396, 396, 431, 431, 459, 459, 468, 468, 484, 484, 533, 533, 579, 579, 644, 644, 732, 732, 763, 763]}}, "density_of_states": {"bin_width_cm-1": 40, "percent_of_modes": [0, 2, 6, 5, 10, 10, 7, 7, 8, 7, 7, 10, 1, 1, 5, 2, 4, 0, 5, 4]}, "mean_frequency_cm-1": 363, "mean_frequency_by_element_cm-1": {"Li": 307, "Nb": 246, "O": 421}, "debye_temperature_of_the_mean_frequency_K": 697, "widest_gap_cm-1": 51, "branch_groups": [{"branches": 38, "range_cm-1": [0, 517], "kinetic_energy_percent": {"O": 54, "Nb": 30, "Li": 16}}, {"branches": 6, "range_cm-1": [528, 669], "kinetic_energy_percent": {"O": 95}}, {"branches": 4, "range_cm-1": [720, 789], "kinetic_energy_percent": {"O": 90}}], "zero_point_energy_meV_per_atom": 67.6, "vibrational_free_energy_meV_per_atom": {"50 K": 67, "100 K": 66, "200 K": 58, "298 K": 43, "600 K": -40, "1000 K": -205}, "vibrational_entropy_J_per_K_mol_atoms": {"50 K": 0.9, "100 K": 3.9, "200 K": 11.6, "298 K": 18.4, "600 K": 33.3, "1000 K": 45.5}, "isochoric_heat_capacity_J_per_K_mol_atoms": {"50 K": 2.2, "100 K": 7.2, "200 K": 15.0, "298 K": 19.0, "600 K": 23.1, "1000 K": 24.2}, "isochoric_specific_heat_at_298_K_J_per_g_K": 0.557, "mean_on_site_force_constant_N_per_m": {"Li": 43, "Nb": 460, "O": 203}, "rms_displacement_along_one_axis_at_298_K_Å": {"Li": 0.139, "Nb": 0.064, "O": 0.089}, "rms_displacement_along_one_axis_at_0_K_Å": {"Li": 0.096, "Nb": 0.033, "O": 0.058}, "rms_displacement_by_axis_at_298_K_Å": {"Li": {"a": 0.178, "b": 0.117, "c": 0.112}, "Nb": {"a": 0.059, "b": 0.068, "c": 0.065}, "O": {"a": 0.097, "b": 0.084, "c": 0.085}}}, "ground_state": {"method": "r²SCAN", "program": "dft", "energy_above_hull_meV_per_atom": 50, "magnetic_order": "none"}, "notes_on_the_results": {"notes": ["The zone's boundary is listed only where a wave doubles the cell. The softest mode there has 69% of its kinetic energy on Nb and 29% on O, and moves the atoms mostly along b.", "It's calculated as a metal, without LO–TO splitting, so if the real crystal has a gap, the top of each band of modes may be too low."]}, "run_times": {"this_property": ["r²SCAN single point, 145 runs: from 17 s (16 atoms, 512 k-points) to 5.5 min (64 atoms, 128 k-points) on 16 vCPUs, summing to 5.3 h.", "phonopy, phonon spectrum and thermal properties from given force constants (16 atoms): 2 s on 4 vCPUs (AMD EPYC).", "phonopy, phonon density of states from given force constants (16 atoms): 2 s on 4 vCPUs (AMD EPYC).", "phonopy, phonon dispersion from given force constants (16 atoms): 2 s on 4 vCPUs (AMD EPYC).", "Together these used 86 vCPU-hours."]}}